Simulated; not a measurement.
{"formula": "Sc6Se5", "space_group": "C2/m", "property": "electric field gradients and quadrupole couplings", "method": {"name": "r²SCAN", "program": "dft", "known_error": "In our tests on 74 crystals, 83 quadrupole couplings of various elements lay typically 10% from the measured ones, and within 25% four times in five, though small ones can be far off."}, "notes": ["The gradients are for atoms at rest. Vzz is the tensor's principal value of largest size. A coupling is the size of eQVzz/h, for the isotope's tabulated quadrupole moment Q (Stone, IAEA, INDC(NDS)-0833, 2021). A site's number counts its element's sites in the structure's order."], "caution": "Some of these results are doubtful; see the notes after them.", "structure": {"cell": {"a": 6.592, "b": 11.411, "c": 6.601, "beta": 109.57}, "sites": [["Sc", "4i", 0.2505, 0, 0.7529], ["Sc", "8j", 0.2471, 0.3335, 0.7455], ["Se", "2a", 0, 0, 0], ["Se", "4g", 0, 0.3309, 0], ["Se", "4h", 0, 0.1654, 0.5]], "relaxed_in": "r²SCAN", "starting_structure": "a calculated one from the Alexandria database"}, "values": {"sites": {"Sc1": {"Vzz_1e21_V_per_m2": 0.48, "asymmetry": 0.18, "Vzz_axis": "towards a neighbouring Se", "isotope": "45Sc", "quadrupole_coupling_size_MHz": 2.54, "highest_NQR_line_MHz": 0.542}, "Sc2": {"Vzz_1e21_V_per_m2": 0.66, "asymmetry": 0.21, "Vzz_axis": "towards a neighbouring Se", "isotope": "45Sc", "quadrupole_coupling_size_MHz": 3.5, "highest_NQR_line_MHz": 0.747}, "Se1": {"Vzz_1e21_V_per_m2": 1.35, "asymmetry": 0.72}, "Se2": {"Vzz_1e21_V_per_m2": -0.71, "asymmetry": 0.93}, "Se3": {"Vzz_1e21_V_per_m2": -1.12, "asymmetry": 0.07}}}, "ground_state": {"method": "r²SCAN", "program": "dft", "energy_above_hull_meV_per_atom": 58, "magnetic_order": "none"}, "notes_on_the_results": {"notes": ["At Se1, Se2 and Se3, a coarser mesh of k-points may change the gradient by up to a quarter, or by 0.04 × 10²¹ V/m² where it is small.", "Where the asymmetry is near 1, Vzz's sign and axis say little."]}, "run_times": {"this_property": ["r²SCAN single point with electric field gradients, 2 runs (11 atoms): 12 s (448 k-points) and 18 s (768 k-points) on 16 vCPUs (AMD EPYC)."]}}